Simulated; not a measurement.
{"formula": "BaAg2SiSeS3", "space_group": "P1", "property": "dielectric response", "method": {"name": "r²SCAN perturbation theory, at 0 K", "program": "dft", "known_error": "In our tests against measurements, in r²SCAN, electronic permittivities over 5, in transition metals' compounds, were typically 16% too high (12 crystals), and static ones under 20 in those compounds were 13% off (10, mostly measured at room temperature)."}, "notes": ["In our tests on crystals that have gaps under 1.5 eV and no Pb or Bi, the electronic permittivity was up to 40% off.", "The indices and the reflectance, at normal incidence, hold well below the gap and above the vibrations, and the polarisability is by Clausius and Mossotti's relation. A single permittivity is a mean over directions, and the single index and the reflectance follow from the mean electronic permittivity. The principal indices are listed lowest first, and the birefringence is their spread.", "Tensors have x along a and y in the plane of a and b, and a Born tensor is that of the atom at its site's listed position, with a row for each direction of the field. An element's sites are numbered in the structure's order.", "The listed frequencies are harmonic, at Γ and transverse, with each degenerate set given once. Stability away from Γ wasn't calculated.", "The static permittivity is for a cell that keeps its shape, so it leaves out any part from a piezoelectric strain.", "The remaining notes are on the crystal's structure and ground state.", "r²SCAN puts Cu's and Ag's filled d levels too high, so such a compound's gap is typically 0.6 to 1.1 eV too narrow, and can close."], "caution": "Some of these results are doubtful; see the notes after them.", "values": {"static_permittivity": 11.9, "electronic_permittivity": 5.81, "ionic_permittivity": 6.05, "refractive_index": 2.41, "principal_refractive_indices": [2.315, 2.428, 2.486], "birefringence": 0.172, "reflectance_below_the_gap": 0.171, "electronic_polarisability_Å3_per_formula_unit": 28.3, "static_permittivity_tensor": [[11.1, -1.1, -1.4], [-1.1, 11.5, 1.8], [-1.4, 1.8, 13.0]], "electronic_permittivity_tensor": [[5.68, -0.33, 0.14], [-0.33, 5.7, -0.06], [0.14, -0.06, 6.06]], "born_charges_e": [{"site": "Ag1", "mean": 1.02, "tensor": [[0.93, -0.22, -0.08], [-0.26, 0.77, 0.08], [0.02, -0.03, 1.35]]}, {"site": "Ag2", "mean": 1.1, "tensor": [[1.06, -0.36, 0.04], [-0.32, 1.1, -0.05], [-0.05, 0, 1.13]]}, {"site": "Ba", "mean": 2.8, "tensor": [[2.81, 0.18, -0.23], [0.19, 2.89, 0.13], [-0.22, 0.12, 2.69]]}, {"site": "Si", "mean": 2.84, "tensor": [[2.83, 0.18, 0.2], [0.14, 2.89, -0.18], [0.21, -0.18, 2.8]]}, {"site": "Se", "mean": -1.8, "tensor": [[-1.35, -0.17, -0.21], [-0.09, -1.73, -0.15], [-0.1, -0.27, -2.31]]}, {"site": "S1", "mean": -2.01, "tensor": [[-2.69, 0.21, 0.18], [0.23, -1.75, 0.05], [-0.06, 0.13, -1.59]]}, {"site": "S2", "mean": -2.0, "tensor": [[-1.82, 0.4, -0.13], [0.38, -2.64, -0.22], [-0.16, -0.06, -1.54]]}, {"site": "S3", "mean": -1.94, "tensor": [[-1.76, -0.21, 0.23], [-0.27, -1.53, 0.35], [0.36, 0.28, -2.54]]}], "infrared_active_frequencies_cm-1": [40, 43, 51, 52, 58, 75, 105, 118, 125, 149, 166, 178, 189, 218, 235, 262, 280, 338, 445, 497, 510], "permittivity_that_each_adds": [0.04, 0.4, 0.46, 0.13, 0.19, 1.51, 0.75, 0.9, 0.45, 0.18, 0.05, 0.02, 0.02, 0.01, 0.12, 0.12, 0.06, 0.05, 0.18, 0.21, 0.18], "other_optical_frequencies_cm-1": [], "highest_polar_longitudinal_frequency_cm-1": 534}, "structure": {"cell": {"a": 6.281, "b": 6.321, "c": 6.324, "alpha": 112.42, "beta": 115.09, "gamma": 100.22}, "sites": [["Ag", "1a", 0, 0, 0], ["Ag", "1a", 0.4065, 0.3794, 0.0031], ["Ba", "1a", 0.1975, 0.6912, 0.4895], ["Si", "1a", 0.7175, 0.2086, 0.5144], ["Se", "1a", 0.3735, 0.8588, 0.1276], ["S", "1a", 0.0491, 0.1761, 0.514], ["S", "1a", 0.6756, 0.5319, 0.5027], ["S", "1a", 0.7337, 0.2253, 0.8648]], "relaxed_in": "r²SCAN", "starting_structure": "a calculated one from the Open Quantum Materials Database"}, "ground_state": {"method": "r²SCAN", "program": "dft", "energy_above_hull_meV_per_atom": 6, "magnetic_order": "none"}, "notes_on_the_results": {"notes": ["The k-mesh may be coarse for the vibrations. It wasn't refined further, since a small error in their forces would change the static permittivity by under 4%.", "Of the 6.05 that the ions add to the mean permittivity, 1.51 comes from the vibration at 75 cm⁻¹ (kinetic energy 55% Ag, 17% Ba, 14% Se and 13% S), 0.90 from that at 118 cm⁻¹ (43% Ba, 22% Se and 19% S) and 0.75 from that at 105 cm⁻¹ (28% Ba, 25% Ag, 24% Se and 15% S). The lowest vibration that adds 0.1 or more is at 43 cm⁻¹ (65% Ag and 21% Ba), and adds 0.40. The polar vibrations' mean frequency, weighted by what each adds and taken over inverse squares, is 80 cm⁻¹.", "The lowest optical vibration's kinetic energy is 99% Ag, and the highest one's 62% Si and 38% S."]}, "run_times": {"this_property": ["r²SCAN DFPT Γ-point phonons, permittivity and Born charges with their ground state (8 atoms, 96 k-points, further k-points of its own for the field's response): 66 s on 16 vCPUs (Intel Xeon)."]}}